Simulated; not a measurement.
{"property": "capture of carriers at a defect's level", "host": "β-Ga₂O₃", "formula": "Ga2O3", "space_group": "C2/m", "defect": "Fe on a site of Ga next to S on a site of O", "symbol": "Fe_Ga–S_O", "level": "(+2/+1)", "lies_on": "site 1 of O's 3 kinds (3 Ga at a mean 1.91 Å in the crystal) and site 2 of Ga's 2 kinds (6 O at a mean 2.00 Å in the crystal)", "method": "Every value is calculated by DFT, and not measured, in our plane-wave PAW DFT code. Each is under its method's name: the screened hybrid HSE06; DD-r²SCAN, which is r²SCAN with a share of 1/ε∞ = 0.265 of unscreened exact exchange; the middle-range hybrid HISS; or plain r²SCAN, whose gap is too narrow. The cell has 170 sites, on r²SCAN's lattice, with one mean-value k-point and smooth cutoffs centred on 510 eV (HSE06 and HISS) and 540 eV (DD-r²SCAN and r²SCAN). Each charge's start came from a search of many sites, shapes and spins in r²SCAN and HSE06, on an earlier build. HSE06 relaxed those starts. To find two states that a downhill path joins, one charge's structure is then given the other charge and relaxed. Each method relaxed both states at those spins, and followed each along the line through the minima, with closed shells kept unpolarised. Lower electronic states were searched for at both minima's structures, and not at the other points. The points take a looser SCF tolerance than the default, which moved a test's energy by under 0.2 meV. Where the carrier leaves its orbital on the defect, the difference of the two curves is extended as a straight line. Levels have Kumagai and Oba's correction (Phys. Rev. B 89, 195205), and count from that method's own band edges. The ions beyond the cell are added, as a second vibration that a point charge displaces, to the relaxation energies, Huang–Rhys factors, light, barriers and cross-sections. Cross-sections follow Alkauskas, Yan and Van de Walle (Phys. Rev. B 90, 075202), on each method's anharmonic curves. All take HSE06's electron–phonon coupling with the bands within 26 meV of the edge, uncorrected for the cell's charge, and a point charge's Sommerfeld factor at HSE06's harmonic mean mass. That analysis is by our own code. There is no spin–orbit coupling, dispersion term, vibrational entropy or narrowing of the gap by vibrations.", "lab_check": {"result": "This kind missed most of the marks that were set before it was compared with measurements. Only its levels passed. The figures are HSE06's, mostly for Si, Ge and GaN, and no gate oxide or silicon nitride was checked.", "levels": "Passed in HSE06 and DD-r²SCAN, and missed in the other two. 55 of 57 were found, and missed by 0.13 eV on average (10% of the gap), and by up to 0.67. DD-r²SCAN's missed by 0.13, HISS's by 0.18 and r²SCAN's by 0.28. Differences within a host missed by 0.14 eV, which is 90% of their mean size, though those over 0.2 eV had the right sign in 93% of pairs. The only three in oxides (Ga₂O₃ and ZnO) were all about 0.4 eV too shallow (34 to 71% of their depth). HSE06's gaps of GaN and AlN are 8% too narrow, and the other hybrids' 5 to 16% too wide. Oxides' gaps may be further off.", "relaxation_energies": "Missed. 20 were too large by 0.17 eV on average (53% of the measured mean), as an offset and not a factor, and the other hybrids' were larger still. In GaN about 0.07 eV of that comes from how the measured ones are defined. Changes within a host were good to 28%, and those over 0.1 eV had the right sign in 96% of pairs. Ten phonon energies were 37% too low, largely as they leave out the ions beyond the cell.", "light": "Missed. All 16 energies were too low, by 0.45 eV on average (17%; DD-r²SCAN's missed by 12% and HISS's by 11%) and by up to 1.3 in ZnO, though changes over 0.2 eV within a host all had the right sign. Ten widths in GaN were within 11% on average, but their order was unreliable.", "cross_sections": "Missed badly. 30 of 44 got a value. The 16 that release under three times their relaxation energy were off by a median factor of 10, and by up to 10⁵. The other 14 were off by a median factor of about 6,000, and by up to 10¹⁰ or more, nearly all too low, as were all 7 at attractive centres.", "barriers": "Missed. The cross-sections' own had a value for only 11, which missed by 0.02 eV on average, or as much as their size. Of the 16 classical barriers on the curves, 8 were under 0.1 eV, and the rest were 0.12 to 2.3 eV. So a high barrier or a small cross-section here doesn't show that the real capture is slow."}, "known_error": "A random sample, of 69 levels of 25 defects, was repeated in HSE06 in a cell about twice as large, at one k-point. In gaps over 2 eV the levels moved by 0.3% of the gap on average, the relaxation energies by 1.5% of their mean and the barriers by 5% of theirs. In narrower gaps those were 1.3%, 7% and 27%, the last mostly in a few cases. Cross-sections typically moved under twofold, but at worst by over 10⁵ (in Ge). By the later, fuller set of those repeats, about one in nine distances between the minima, and one in seven Huang–Rhys factors, moved by 10% or more. Searching 26 crossings in all coordinates changed their barriers by about 20% of their mean, and lowered 5 by over 0.1 eV. In a small cell, VASP's HSE06 repeated 172 sums of the two relaxation energies to 0.3% of their mean in the wider gaps, and to 0.5% in the narrower. In one more it ended in another electronic state, and was 55% higher. A barrier that rests on an extended curve is rough. Searching 61 defects again, with three times the random moves, found a lower state at 7 of their 183 stable charges (4%).", "definitions": "Q is the mass-weighted distance along the straight line from the higher charge's minimum (x = 0) to the lower's (x = 1). A charge's relaxation energy is its energy at the other's structure above its own minimum. Its phonon energy is from the cell's curvature along Q about that minimum, and its Huang–Rhys factor counts the phonons in its relaxation. A barrier on the curves is the least classical energy at which the two states meet, with the carrier at its band's edge. Tunnelling or a crossing off the line can make a real activation energy far lower, and a repulsive centre's field adds to it. Marcus's is (released − λ)²/4λ, for the mean relaxation energy λ, where the two are within twofold. A capture is inverted if it releases more than the final charge's relaxation energy. Light's energies are vertical ones, between the level and that band's edge. They're given where they lie in the gap and both charges keep the carrier on the defect, and don't show that it glows. A width is at half height, for a Gaussian. It takes one vibration along the line for all those in the cell, and so is narrower than they would give wherever soft and stiff ones both take part. A cross-section is for direct capture by many phonons alone, into one final structure, and is the coefficient over √(3kT/m), with the density-of-states mass. It leaves out capture through excited or hydrogen-like states, other vibrations, Auger capture and light, so a real one can be far larger. The carrier is taken to be in its band, though many oxides trap holes by themselves. A host's atom between the sites, with an empty site beside it, has sometimes just swung aside by about 1 Å, with its bonds whole. A small v is a vacancy.", "notes_with_values_in_HSE06_unless_they_name_another_method": ["In this host HSE06 traps a hole with no defect, about 0.24 eV from its band's edge. So a defect binds one only by as much as its level is deeper than that.", "Some of these results are doubtful; see the notes after them."], "band_gap_eV": {"HSE06": 4.21, "DD-r²SCAN": 5.54, "HISS": 5.39, "r²SCAN": 3.02}, "level_above_valence_band_eV": {"HSE06": 2.64, "DD-r²SCAN": 3.48, "HISS": 2.98, "r²SCAN": 0.38}, "distance_between_the_minima_u½Å": {"HSE06": 2.2, "DD-r²SCAN": 2.1, "HISS": 1.76, "r²SCAN": 5.56}, "longest_move_of_an_atom_Å": {"HSE06": 0.22, "DD-r²SCAN": 0.2, "HISS": 0.12, "r²SCAN": 0.8}, "part_of_each_relaxation_energy_from_ions_beyond_the_cell_eV": 0.3, "states": [{"charge": 2, "net_spin_μB": 5, "structure_in_HSE06": "One S lies 0.65 Å from a 3-fold site of O, with 1 O at 1.66 Å, 2 Ga at 2.26 to 2.37 Å and 1 Fe at 2.63 Å. One Fe lies on a 6-fold site of Ga, with 5 O at 1.94 to 2.10 Å and 1 S at 2.63 Å. Those two atoms are 2.63 Å apart. Of the host's other atoms, these have drawn apart: Ga–O from 1.94 to 2.97 Å.", "relaxation_is_a_rough_one_from_an_extended_curve_in": "r²SCAN", "relaxation_energy_eV": {"HSE06": 1.0, "DD-r²SCAN": 1.01, "HISS": 0.99, "r²SCAN": 1.18}, "phonon_energy_meV": {"HSE06": 36, "DD-r²SCAN": 38, "HISS": 45, "r²SCAN": 57}, "Huang_Rhys_factor": {"HSE06": 23.0, "DD-r²SCAN": 22.0, "HISS": 19.0, "r²SCAN": 19.0}}, {"charge": 1, "net_spin_μB": 4, "structure_in_HSE06": "One S lies 0.64 Å from a 3-fold site of O, with 1 O at 1.73 Å, 2 Ga at 2.25 to 2.37 Å and 1 Fe at 2.39 Å. One Fe lies on a 6-fold site of Ga, with 5 O at 1.97 to 2.19 Å and 1 S at 2.39 Å. Those two atoms are 2.39 Å apart. Of the host's other atoms, these have drawn apart: Ga–O from 1.94 to 2.89 Å.", "relaxation_energy_eV": {"HSE06": 0.91, "DD-r²SCAN": 0.96, "HISS": 1.0, "r²SCAN": 2.27}, "phonon_energy_meV": {"HSE06": 34, "DD-r²SCAN": 36, "HISS": 43, "r²SCAN": 41}, "Huang_Rhys_factor": {"HSE06": 22.0, "DD-r²SCAN": 22.0, "HISS": 20.0, "r²SCAN": 52.0}}], "electron_capture": {"reaction": "Fe_Ga–S_O(+2) + e⁻ → Fe_Ga–S_O(+1)", "centre": "attractive", "energy_released_eV": {"HSE06": 1.56, "DD-r²SCAN": 2.06, "HISS": 2.41, "r²SCAN": 2.65}, "barrier_rests_on_an_extended_curve_in": "r²SCAN", "barrier_on_the_curves_eV": {"r²SCAN": 0.02}, "Marcus's_barrier_eV": {"HSE06": 0.1, "DD-r²SCAN": 0.3, "HISS": 0.5, "r²SCAN": 0.12}, "emitted_light_eV": {"HSE06": 0.65, "DD-r²SCAN": 1.11, "HISS": 1.41, "r²SCAN": 0.37}, "its_width_at_0_K_eV": {"HSE06": 0.48, "DD-r²SCAN": 0.51, "HISS": 0.55}, "absorbed_light_that_frees_the_carrier_eV": {"HSE06": 2.57, "DD-r²SCAN": 3.08, "HISS": 3.4}, "doubts_on_the_cross_section": "An attractive centre often captures much faster through its hydrogen-like states.", "direct_multiphonon_cross_section_at_300_K_cm²": {"HSE06": 8.8e-15, "DD-r²SCAN": 8.8e-17, "HISS": 3.1e-18}, "its_range_among_the_hybrids_in_decades": 3.5, "in_HSE06": {"coupling_eV_per_u½Å": 0.044, "coupling_taken_at": "Fe_Ga–S_O(+1)", "Sommerfeld_factor_at_300_K": 15.0, "coefficient_at_300_K_cm³_per_s": 2e-07, "cross_section_cm²": {"150 K": 9.7e-15, "450 K": 1e-14}, "its_activation_energy_near_300_K_eV": 0.01}}, "hole_capture": {"reaction": "Fe_Ga–S_O(+1) + h⁺ → Fe_Ga–S_O(+2)", "centre": "repulsive", "energy_released_eV": {"HSE06": 2.64, "DD-r²SCAN": 3.48, "HISS": 2.98, "r²SCAN": 0.38}, "barrier_rests_on_an_extended_curve_in": "r²SCAN", "Marcus's_barrier_eV": {"HSE06": 0.75, "DD-r²SCAN": 1.58, "HISS": 0.99, "r²SCAN": 0.26}, "emitted_light_eV": {"HSE06": 1.64, "DD-r²SCAN": 2.46, "HISS": 1.99}, "its_width_at_0_K_eV": {"HSE06": 0.52, "DD-r²SCAN": 0.52, "HISS": 0.54}, "absorbed_light_that_frees_the_carrier_eV": {"HSE06": 3.55, "DD-r²SCAN": 4.43, "HISS": 3.98, "r²SCAN": 2.65}, "doubts_on_the_cross_section": "A point charge overstates the repulsion of so heavy or weakly screened a carrier.", "direct_multiphonon_cross_section_at_300_K_cm²": {"HSE06": "under 1e-24", "DD-r²SCAN": "under 1e-24", "HISS": "under 1e-24"}, "in_HSE06": {"coupling_eV_per_u½Å": 0.017, "coupling_taken_at": "Fe_Ga–S_O(+1)", "Sommerfeld_factor_at_300_K": 1.4e-05}}, "agreement_between_methods": {"the_level_lies": {"in the gap's upper half": "HSE06, DD-r²SCAN and HISS", "in the gap's lower half": "r²SCAN"}, "the_lower_barrier_on_the_curves_is": {"the electron's": "HSE06, DD-r²SCAN, HISS and r²SCAN"}, "the_electron's_capture_is": {"inverted": "HSE06, DD-r²SCAN, HISS and r²SCAN"}, "the_hole's_capture_is": {"inverted": "HSE06, DD-r²SCAN and HISS", "not inverted": "r²SCAN"}, "range_of_λ_among_the_hybrids_as_percent_of_its_mean": 4}, "atoms_in_HSE06": {"orbital_that_takes_the_carrier": "By Löwdin's projections at x = 0.5 and one k-point, which can make like atoms differ, it has 84% on Fe1 (mostly d), and 0% on the half of the atoms that is furthest from the defect.", "bonds_and_near_distances_that_change_most_Å_from_+2_to_+1": ["S1–Fe1 2.632 → 2.391", "O4–Fe1 1.949 → 2.164", "O3–Fe1 1.941 → 2.038", "O6–Fe1 2.101 → 2.194", "Ga3–O4 2.114 → 2.034", "O1–S1 1.664 → 1.732"], "columns": "atom | place at x = 0, in Å from the defect's middle | move to x = 1, in Å | moments at x = 0 and 1, in μB | Bader charges likewise", "nearest_atoms": ["S1 | 0.44 -0.95 -0.80 | 0.01 0.02 0.04 | 0.06 0.00 | 0.01 -0.16", "Fe1 | -0.44 0.95 0.80 | 0.09 -0.10 -0.17 | 4.18 3.67 | 1.91 1.53", "O1 | 1.84 -1.71 -1.29 | 0.02 -0.04 -0.05 | 0.03 -0.01 | -1.24 -1.19", "O2 | -0.09 2.35 -0.49 | 0.04 0.05 -0.06 | 0.15 0.09 | -1.30 -1.33", "O3 | -2.29 0.76 0.26 | -0.05 0.02 -0.01 | 0.12 0.04 | -1.31 -1.33", "O4 | -0.61 2.38 2.12 | 0.01 0.04 -0.01 | 0.14 0.04 | -1.32 -1.35", "O5 | 1.49 0.83 1.39 | 0.07 -0.01 0.05 | 0.10 0.06 | -1.33 -1.35", "O6 | -0.60 -0.74 2.04 | 0.02 -0.06 0.03 | 0.08 0.04 | -1.34 -1.34", "Ga1 | -0.72 -0.75 -2.72 | 0.01 0.01 0.05 | 0.00 0.00 | 1.88 1.87", "Ga2 | -0.50 -2.40 0.82 | 0.00 0.01 0.02 | 0.00 0.00 | 1.98 1.98", "Ga3 | -0.43 3.90 0.66 | -0.01 -0.06 0.01 | 0.01 0.01 | 2.05 2.05"]}, "curves_in_HSE06": {"columns": "x | Q in u½Å | the cell's energy in eV above its own minimum, of Fe_Ga–S_O(+2) | of Fe_Ga–S_O(+1). Brackets mark a point that the curve leaves out, as one charge's electrons are changing their state there or before it, and a dash one that wasn't obtained.", "points": ["-1.67 | -3.67 | 2.640 | –", "-1.27 | -2.80 | 1.431 | –", "-0.87 | -1.91 | 0.623 | (2.212)", "-0.44 | -0.97 | 0.151 | 1.307", "0.00 | 0.00 | 0.000 | 0.613", "0.25 | 0.55 | 0.046 | 0.349", "0.50 | 1.10 | 0.181 | 0.161", "1.00 | 2.20 | 0.705 | 0.000", "1.46 | 3.23 | 1.487 | 0.148", "1.93 | 4.25 | 2.563 | 0.611", "2.39 | 5.26 | 3.942 | 1.416", "2.85 | 6.28 | (5.512) | 2.626"]}, "host_crystal": {"primitive_cell_Å": ["0.0000 3.0398 0.0000", "-1.3888 0.0000 5.6410", "6.1283 -1.5199 0.0022"], "supercell_matrix": [[-2, -2, -1], [-4, 1, 0], [1, -1, -2]], "nearest_image_Å": 12.6, "means_over_directions_in_r²SCAN": {"optical_permittivity": 3.78, "static_permittivity": 11.0, "mean_longitudinal_optical_phonon_meV": 80}, "masses_of_one_band_and_valley_in_HSE06": {"electron": {"density_of_states": 0.27, "harmonic_mean": 0.27}, "hole": {"density_of_states": 3.7, "harmonic_mean": 3.6}}}, "notes_on_the_results": {"notes_with_values_in_HSE06_unless_they_name_another_method": ["This Fe_Ga–S_O(+1) lies 0.84 eV above the lowest that was found at that charge, and so is metastable. The level between the two charges' lowest states is at 1.80 eV from the valence band's edge.", "Fe_Ga–S_O(+1) is never the lowest charge (a negative U), by at least 0.21 eV: +2 and 0 are equal at 1.59 eV from the valence band's edge.", "In r²SCAN an atom ended over 0.25 Å from its start, so the values are for another structure than HSE06's.", "In r²SCAN the carrier changes its orbital on the defect between the minima. The curves keep to one orbital, so barriers beyond that change are less sure.", "In r²SCAN an atom moves by over 0.6 Å, so one straight vibration describes the change only roughly."]}, "run_times": ["HSE06 relaxation and search for lower electronic states in our DFT code, 4 runs (170 atoms): 39 to 99 s each on one H100.", "HSE06 in our DFT code: both charges' relaxations, the points of both curves, and the searches for lower electronic states (170 atoms): 328 s on one H100.", "HSE06 relaxation of the perfect supercell, and band edges in the primitive cell, in our DFT code (170 atoms): 19 s on one H200.", "HSE06 electron–phonon couplings with the band edges in our DFT code (170 atoms): 137 s on one H100.", "DD-r²SCAN in our DFT code: both charges' relaxations, the points of both curves, and the searches for lower electronic states (170 atoms): 533 s on one H100.", "DD-r²SCAN relaxation of the perfect supercell, and band edges in the primitive cell, in our DFT code (170 atoms): 17 s on one H200.", "HISS in our DFT code: both charges' relaxations, the points of both curves, and the searches for lower electronic states (170 atoms): 491 s on one H100.", "HISS relaxation of the perfect supercell, and band edges in the primitive cell, in our DFT code (170 atoms): 51 s on one H200.", "r²SCAN in our DFT code: both charges' relaxations, the points of both curves, and the searches for lower electronic states (170 atoms): 2,268 s on 32 vCPUs (Intel Xeon 6975P-C).", "r²SCAN relaxation of the perfect supercell, and band edges in the primitive cell, in our DFT code (170 atoms): 20 s on 32 vCPUs (AMD EPYC)."]}